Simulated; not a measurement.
{"formula": "Hf2Co3Pt3", "space_group": "Pmmm", "property": "orbital make-up of the electronic states", "method": {"name": "r²SCAN, with Löwdin's projections of the states", "program": "our DFT code", "known_error": "In our tests on 61 crystals, our DFT code and VASP agreed within 0.05 eV on a centre and 1 point on a share nine times in ten, but another choice of orbitals often changes a share by 10 to 60% of itself, and typically moves a centre by 0.1 eV, or by 0.3 for an early metal's d and 0.7 for a metal's p."}, "notes": ["Our DFT code projects the states on free atoms' orbitals, made orthogonal by Löwdin's method, and our own script averages over energy, so counts and shares are approximate.", "A shell's centre is the mean energy of the middle 80% of its filled states, over all its element's atoms, and its marks are the means around their 10% and 90% points. Its count includes its share of the bonds, so a formally empty shell has one too.", "Energies are from the Fermi level, and states are counted down to −12 eV, or −17 for Hf 5d. A shell may have gaps between its marks, so its centre is a mean and needn't be a level. Weight in a distant band can pull a mark far out, and the centre too.", "Densities of states are of both spins, and are converged to about 5%, except beside narrow peaks and in dips. Those at the Fermi level are averaged over about 0.1 eV, so beside a steep edge they take in its tail.", "The rest of the states lies in shells that aren't named, such as most elements' outer s, or in no orbital, as between the atoms. Most metals' empty p shells aren't projected on, so their neighbours' counts and shares take in part of that weight.", "These states are calculated without spin–orbit coupling, which would split Hf 5d and Pt 5d.", "The remaining notes are on the crystal's structure and ground state.", "r²SCAN puts the magnetic metals Cr, Fe and Co too low in energy beside many of their compounds, so one that has been made can seem unstable, most of all where that element is among its competing phases.", "r²SCAN can give a metal moments that are too large, or that the real one lacks, and can choose the wrong order."], "structure": {"cell": {"a": 3.879, "b": 3.876, "c": 7.717}, "sites": [["Hf", "2q", 0, 0, 0.2396], ["Co", "1b", 0.5, 0, 0], ["Co", "1e", 0, 0.5, 0], ["Co", "1g", 0, 0.5, 0.5], ["Pt", "1d", 0.5, 0, 0.5], ["Pt", "2t", 0.5, 0.5, 0.2428]], "relaxed_in": "r²SCAN", "starting_structure": "a guess, made by putting other elements into a known structure and scaling its cell"}, "values": {"filled_shells": {"Hf 5d": {"electrons_per_atom": 3.1, "centre_eV": -3.49, "lower_mark_eV": -6.1, "upper_mark_eV": -1.0}, "Co 3d": {"electrons_per_atom": 7.8, "centre_eV": -1.97, "lower_mark_eV": -4.1, "upper_mark_eV": -0.7}, "Pt 5d": {"electrons_per_atom": 8.9, "centre_eV": -4.14, "lower_mark_eV": -5.9, "upper_mark_eV": -1.8}}, "states_at_the_fermi_level_per_eV_per_atom": 0.29, "mean_states_per_eV_per_atom_in_ranges_from_the_fermi_level": {"−1.5 to 0 eV": 1.1, "−0.3 to 0 eV": 0.39, "0 to 0.3 eV": 0.26, "0 to 1.5 eV": 0.5}, "shares_at_the_fermi_level_percent": {"Co 3d": 68, "Pt 5d": 10, "Hf 5d": 9, "the rest": 13}, "states_at_the_fermi_level_per_eV_per_atom_of_its_element": {"Hf 5d": 0.11, "Co 3d": 0.53, "Pt 5d": 0.078}}, "ground_state": {"method": "r²SCAN", "program": "our DFT code", "energy_above_hull_meV_per_atom": 60, "magnetic_order": "ferromagnetic"}, "notes_on_the_results": {"notes": ["Within 1.5 eV of the Fermi level the density of states, per eV and atom and averaged over about 0.1 eV, is highest (1.79) at −1.40 eV. Within 1.5 eV of the Fermi level it is lowest (0.26) at +0.15 eV."]}, "run_times": {"this_property": ["Our DFT code, r²SCAN single point with density of states (8 atoms, 405 k-points, 2,601-point k-mesh for the density of states, spin-polarised): 74 s on 16 vCPUs (AMD EPYC)."]}}